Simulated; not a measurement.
{"formula": "NaTl2AsF6", "space_group": "Fm-3m", "property": "orbital make-up of the electronic states", "method": {"name": "r²SCAN, with Löwdin's projections of the states", "program": "our DFT code", "known_error": "In our tests on 61 crystals, our DFT code and VASP agreed within 0.05 eV on a centre and 1 point on a share nine times in ten, but another choice of orbitals often changes a share by 10 to 60% of itself, and typically moves a centre by 0.1 eV, or by 0.3 for an early metal's d and 0.7 for a metal's p."}, "notes": ["Our DFT code projects the states on free atoms' orbitals, made orthogonal by Löwdin's method, and our own script averages over energy, so counts and shares are approximate.", "A shell's centre is the mean energy of the middle 80% of its filled states, over all its element's atoms, and its marks are the means around their 10% and 90% points. Its count includes its share of the bonds, so a formally empty shell has one too.", "What a shell has below the lowest energy that is counted, as in the 2s bands of N, O and F, is left out, so its count can be short.", "Energies are from the valence-band top, and states are counted down to −12 eV, or −17 for Tl 6s and As 4s. A shell may have gaps between its marks, so its centre is a mean and needn't be a level. Weight in a distant band can pull a mark far out, and the centre too.", "The shares of the highest filled and the lowest empty state are means over any states that are degenerate with them. Those within 0.3 eV can differ, since a flatter band nearby can outweigh that state.", "The rest of the states lies in shells that aren't named, such as most elements' outer s, or in no orbital, as between the atoms. Most metals' empty p shells aren't projected on, so their neighbours' counts and shares take in part of that weight.", "These states are calculated without spin–orbit coupling, which would split Tl 6p.", "The remaining notes are on the crystal's structure and ground state.", "Without spin–orbit coupling, the gap in r²SCAN of a halide of Tl or Pb is typically about 10% too narrow.", "With spin–orbit coupling a gap in r²SCAN is usually too narrow, so it needn't be nearer the real one than the gap without."], "structure": {"cell": {"a": 8.632}, "sites": [["Na", "4a", 0, 0, 0], ["Tl", "8c", 0.25, 0.25, 0.25], ["As", "4b", 0.5, 0.5, 0.5], ["F", "24e", 0.2617, 0, 0]], "relaxed_in": "r²SCAN", "starting_structure": "a calculated one from the Open Quantum Materials Database"}, "values": {"filled_shells": {"Tl 6s": {"electrons_per_atom": 1.9, "centre_eV": -2.94, "lower_mark_eV": -5.1, "upper_mark_eV": -1.4}, "Tl 6p": {"electrons_per_atom": 0.4, "centre_eV": -3.87, "lower_mark_eV": -5.1, "upper_mark_eV": -2.6}, "As 4s": {"electrons_per_atom": 1.8, "centre_eV": -7.21, "lower_mark_eV": -10.3, "upper_mark_eV": 0.0}, "As 4p": {"electrons_per_atom": 1.2, "centre_eV": -5.51, "lower_mark_eV": -5.7, "upper_mark_eV": -5.3}, "F 2p": {"electrons_per_atom": 5.6, "centre_eV": -3.61, "lower_mark_eV": -5.4, "upper_mark_eV": -2.2}}, "shares_within_0.3_eV_of_the_valence_band_top_percent": {"F 2p": 65, "As 4s": 30, "Tl 6s": 1, "Tl 6p": 1, "the rest": 2}, "shares_within_0.3_eV_of_the_conduction_band_bottom_percent": {"Tl 6p": 64, "As 4p": 13, "F 2p": 9, "Tl 6s": 1, "As 4s": 1, "the rest": 12}, "shares_of_the_highest_filled_state_percent": {"F 2p": 67, "As 4s": 30, "Tl 6p": 2, "the rest": 2}, "shares_of_the_lowest_empty_state_percent": {"Tl 6p": 82, "As 4s": 5, "F 2p": 3, "the rest": 10}}, "ground_state": {"method": "r²SCAN", "program": "our DFT code", "energy_above_hull_meV_per_atom": 53, "magnetic_order": "none"}, "notes_on_the_results": {"notes": ["The remaining notes are on the crystal's structure and ground state.", "The crystal's relaxation began in space group R-3 with 10 atoms in the primitive cell, and ended within 0.03 Å of the higher symmetry of space group Fm-3m."]}, "run_times": {"this_property": ["Our DFT code, r²SCAN single point with density of states (10 atoms, 5×5×5 k-mesh, 11×11×11 k-mesh for the density of states): 17 s on 16 vCPUs (AMD EPYC)."]}}